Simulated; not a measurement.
{"formula": "IrSi", "space_group": "Pnma", "property": "relaxed structure and ground state", "method": {"name": "r²SCAN", "program": "VASP 6.6.1", "in_general": "The crystal is relaxed with density functional theory in VASP, a plane-wave PAW code, using r²SCAN, a meta-GGA functional, with spin. DFT starts from a learned potential's guess (PET-MAD or PET-OMat) where that lies near the starting structure, and from the starting structure too where the guess goes far. A few collinear magnetic orders are tried wherever a moment survives, and the relaxation keeps the starting symmetry unless such an order lowers it. All this is at 0 K, for perfectly ordered crystals, without zero-point energy, spin–orbit coupling, a Hubbard U or long-range dispersion forces. VASP gives the energies, forces and stresses, and our own optimiser moves the atoms and the cell, with the stress corrected for the finite cutoff."}, "structure": {"cell": {"a": 5.536, "b": 3.263, "c": 6.257}, "sites": [["Ir", "4c", 0.0012, 0.25, 0.2051], ["Si", "4c", 0.1809, 0.25, 0.5637]], "relaxed_in": "r²SCAN", "starting_structure": "a measured one from the Crystallography Open Database", "before_relaxation": {"space_group": "Pnma", "cell": {"a": 5.558, "b": 3.211, "c": 6.273}, "sites": [["Ir", "4c", 0.005, 0.25, 0.2], ["Si", "4c", 0.19, 0.25, 0.57]]}}, "values": {"volume_Å3_per_atom": 14.13, "density_g_per_cm3": 12.95, "formation_energy_eV_per_atom": -0.73, "cohesive_energy_eV_per_atom": 6.61, "band_gap_eV": 0.0, "magnetic_order": "none"}, "measured": ["Measured at an unlisted temperature: a = 5.558 Å, b = 3.211 Å and c = 6.273 Å (Korst et al., Journal of Physical Chemistry 61, 1541, 1957; COD 1527672). The relaxed volume is 1.0% larger. In the measured cell, the relaxed fractional coordinates put every atom within 0.07 Å of its measured place."], "notes_on_the_results": {"notes": ["Relaxed IrSi: space group Pnma, 8 atoms in the primitive cell, 14.13 Å³ per atom, 12.95 g/cm³", "Neighbours: Ir has 6 Si at 2.40 to 2.56 Å and 4 Ir (2 at 2.82 and 2 at 3.04 Å). Si has 6 Ir at 2.40 to 2.56 Å and 2 Si at 2.70 Å.", "Formation energy: −0.730 eV per atom, from fcc Ir (space group Fm-3m) and Si (space group Fd-3m).", "Cohesive energy: 6.61 eV per atom, from free atoms. The elements' own are Ir 7.09, Si 4.67. These all leave out spin–orbit coupling, which usually lowers a free atom's energy more than a bound one's, and so would probably lower the crystal's cohesive energy by up to about 0.38 eV per atom.", "Magnetism: no moments. No lower state came from starting with parallel spins.", "Band gap (r²SCAN): none, so it is a metal. The density of states at the Fermi level, averaged over about 0.1 eV, is 0.36 per eV per atom."]}, "run_times": {"this_calculation": ["VASP, r²SCAN single point, 4 runs (8 atoms): from 57 s (54 k-points, spin-polarised, light settings) to 2.5 min (224 k-points, spin-polarised, light settings) on 4 vCPUs (Intel Xeon), summing to 7.0 min.", "The learned potential PET-OMat, finite-difference Hessian to precondition DFT's relaxation (8 atoms): 14 s on 4 vCPUs (Intel Xeon).", "VASP, r²SCAN relaxation (8 atoms, 168 k-points, 6 steps): 3.0 min on 16 vCPUs (Intel Xeon).", "VASP, r²SCAN single point with band energies (8 atoms, 400 k-points, bands at 198 k-points): 1.8 min on 16 vCPUs (Intel Xeon).", "Together these used 1.8 vCPU-hours."]}}